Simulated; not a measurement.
{"formula": "CaZrO3", "space_group": "Pnma", "property": "relaxed structure and ground state", "method": {"name": "vdW-DF2", "program": "VASP 6.6.1", "in_general": "The crystal is relaxed with density functional theory in VASP, a plane-wave PAW code, using vdW-DF2, a nonlocal van der Waals functional, with spin. DFT starts from a learned potential's guess (PET-MAD or PET-OMat) where that lies near the starting structure, and from the starting structure too where the guess goes far. A few collinear magnetic orders are tried wherever a moment survives, and the relaxation keeps the starting symmetry unless such an order lowers it. All this is at 0 K, for perfectly ordered crystals, without zero-point energy, spin–orbit coupling or a Hubbard U. VASP gives the energies, forces and stresses, and our own optimiser moves the atoms and the cell, with the stress corrected for the finite cutoff."}, "structure": {"cell": {"a": 5.876, "b": 8.171, "c": 5.68}, "sites": [["Ca", "4c", 0.0503, 0.25, 0.4872], ["Zr", "4a", 0, 0, 0], ["O", "4c", 0.4575, 0.25, 0.6089], ["O", "8d", 0.1996, 0.5576, 0.6967]], "relaxed_in": "vdW-DF2", "starting_structure": "a measured one from the Crystallography Open Database", "before_relaxation": {"space_group": "Pnma", "cell": {"a": 5.759, "b": 8.007, "c": 5.583}, "sites": [["Ca", "4c", 0.0495, 0.25, 0.4878], ["Zr", "4a", 0, 0, 0], ["O", "4c", 0.4599, 0.25, 0.6044], ["O", "8d", 0.2, 0.5554, 0.6976]]}}, "values": {"volume_Å3_per_atom": 13.63, "density_g_per_cm3": 4.37, "formation_energy_eV_per_atom": -3.695, "band_gap_eV": 3.97, "least_direct_gap_eV": 3.97, "magnetic_order": "none"}, "measured": ["Measured at an unlisted temperature: a = 5.759 Å, b = 8.007 Å and c = 5.583 Å (Levin et al., Journal of Solid State Chemistry 175, 170, 2003; COD 1532747). The relaxed volume is 5.9% larger. In the measured cell, the relaxed fractional coordinates put every atom within 0.03 Å of its measured place."], "notes_on_the_results": {"notes": ["Relaxed CaZrO₃: space group Pnma, 20 atoms in the primitive cell, 13.63 Å³ per atom, 4.37 g/cm³", "Neighbours: Ca has 8 O at 2.36 to 2.92 Å [1 more O at 3.43 Å]. Zr has 6 O (4 at 2.14 and 2 at 2.15 Å) [ZrO₆ octahedron]. O1 has 2 Zr at 2.15 Å and 2 Ca at 2.36 and 2.49 Å. O2 has 2 Zr at 2.14 Å (146° apart) and 3 Ca (1 at 2.39, 1 at 2.71 and 1 at 2.92 Å). The shortest Ca–Zr distance is 3.34 Å and Ca–Ca 3.99 Å.", "Formation energy: −3.695 eV per atom, from fcc Ca (space group Fm-3m), hcp Zr (space group P6_3/mmc) and O₂ molecules.", "Magnetism: no moments survive from a start with parallel spins.", "Band gap (vdW-DF2): 3.97 eV, direct, at Γ."]}, "run_times": {"this_calculation": ["VASP, vdW-DF2 single point, 2 runs (20 atoms): 79 s (24 k-points, spin-polarised, light settings) and 80 s (72 k-points) on 32 vCPUs.", "The learned potential PET-OMat, finite-difference Hessian to precondition DFT's relaxation (20 atoms): 10 s on 4 vCPUs (Intel Xeon).", "VASP, vdW-DF2 relaxation (20 atoms, 24 k-points, 4 steps): 3.1 min on 32 vCPUs (AMD EPYC).", "VASP, vdW-DF2 single point with band energies (20 atoms, 36 k-points, bands at 97 k-points): 3.5 min on 32 vCPUs (Intel Xeon).", "Together these used 5.0 vCPU-hours."]}}